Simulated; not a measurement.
{"formula": "ZnGaAsS", "space_group": "R3m", "property": "point defect", "of": {"defect": "C on As's site"}, "method": {"name": "DD-RSH-CAM supercell at one k-point, with the atoms held where r²SCAN left them after a search in PBEsol, and corrected for its size", "program": "VASP 6.6.1, with our DFT code for the band gap and the permittivities, and pydefect 0.10.1 for the correction", "known_error": "Four deep acceptors' levels were 0.4 to 1.2 eV deeper than measured."}, "notes": ["Charges from +1 to −1 were calculated, in a supercell of 48 atoms whose images lie 10.4 Å apart. There, at one mean-value k-point, away from Γ, VASP relaxed ten defect structures with PBEsol, and then, with r²SCAN, the best at each charge that the defect held. A relaxation stops, often at its first step in the second functional, once it is predicted to gain under 4 meV more in the first or 8 meV in the second, and that gain is counted. One that runs out of steps may have up to 50 meV left. The size correction (after Kumagai and Oba) uses a static permittivity of 10.7 to 11.1 by axis.", "Only the nearest neighbours are listed, so longer bonds may be left out.", "A shallow level's depth isn't the hybrid's own, since the model takes its mass and permittivity from the study in r²SCAN.", "The remaining notes are on the crystal's structure and ground state.", "The gap in r²SCAN is typically 20 to 30% too narrow, by our tests."], "caution": "Some of these results are doubtful; see the notes after them.", "structure": {"cell": {"a": 3.922, "c": 19.163}, "sites": [["Zn", "3a", 0, 0, 0], ["Ga", "3a", 0, 0, 0.4974], ["As", "3a", 0, 0, 0.8732], ["S", "3a", 0, 0, 0.3748]], "relaxed_in": "r²SCAN", "starting_structure": "a calculated one, made by putting other elements into a structure from the Materials Project or the Crystallography Open Database and relaxing it with the learned potential PET-OMat"}, "values": {"host_band_gap_eV": 2.19, "stable_charges": [0, -1], "transition_levels": [{"charges": "0/-1", "above_valence_band_eV": 0.04, "below_conduction_band_eV": 2.15, "kind": "shallow acceptor"}]}, "ground_state": {"method": "r²SCAN", "program": "our DFT code", "energy_above_hull_meV_per_atom": 40, "magnetic_order": "none"}, "notes_on_the_results": {"notes": ["VASP then ran DD-RSH-CAM on two of the defect's structures and on the perfect cell, with the atoms held. Those are the states that were stable in r²SCAN or might become so, and the hybrid hasn't tested any other charge. The valence-band top is the perfect cell's highest level, moved by r²SCAN's step from its k-point to the true top, and the gap of 2.2 eV is DD-RSH-CAM's by our DFT code. DD-RSH-CAM's share of exact exchange falls from 100% at short range to 13% at long range, which is the inverse of the crystal's electronic permittivity, and is half way between at 0.4 Å.", "As the Fermi level rises through the gap, the defect's charge goes from 0 to −1. (0/−1) is shallow: no deeper state of its hole was found, and a hydrogen-like model with a calculated band mass of 0.39 free-electron masses binds it by roughly 0.045 eV. No positive state was found to be stable in the gap.", "Counting from the valence-band top, the study from r²SCAN's energies, in HSE06's gap of 1.9 eV, has (0/−1) shallow, about 0.045 eV from the valence-band top by a hydrogen-like model.", "At a charge of −1, it has 3 Ga at 2.01 Å and 1 Zn at 2.04 Å, where As had 3 Ga at 2.41 Å and 1 Zn at 2.43 Å.", "In DD-RSH-CAM some of the charge is in a band at a charge of 0, so that state is left out.", "These further numbers aren't settled. A state at a charge of 0 isn't counted, since some of the charge is in a band. If it is counted, then by DD-RSH-CAM's own states, at 0 and −1, (0/−1) lies 0.09 eV above the valence-band top. The energy of so spread a hole depends on the cell. At its one k-point, the perfect crystal's highest filled level lies 0.36 eV below the valence-band top, and the hole gains up to 0.23 eV by exchange with itself."]}, "run_times": {"this_property": ["Our DFT code, r²SCAN DFPT permittivity and Born charges with their ground state (4 atoms, 256 k-points, 864-point k-mesh for the density and further k-points of its own for the field's response): 74 s on 4 vCPUs (Intel Xeon 6975P-C).", "Our DFT code, RPA@r²SCAN dielectric matrix at one q-point with its ground state (4 atoms, 4 k-points, 764 empty bands, 150 eV screening cutoff): 8 s on 4 vCPUs (AMD EPYC).", "Our DFT code, DD-RSH-CAM single point (4 atoms, 196 k-points): 30 s on 16 vCPUs (AMD EPYC).", "Our DFT code, DD-RSH-CAM's screened stand-in single point with band energies (4 atoms, 196 k-points, bands at 1 k-point): 39 s on 16 vCPUs (AMD EPYC).", "Our DFT code, r²SCAN single point (4 atoms, 108 k-points): 7 s on 4 vCPUs (Intel Xeon).", "Our DFT code, HSE06 single point with band energies (4 atoms, 196 k-points, bands at 1 k-point): 32 s on 16 vCPUs (AMD EPYC).", "Our DFT code, r²SCAN single point with band energies (4 atoms, 256 k-points, bands at 4 k-points): 6 s on 4 vCPUs (AMD EPYC).", "Our DFT code, r²SCAN DFPT Γ-point phonons, permittivity and Born charges with their ground state (4 atoms, 256 k-points, 864-point k-mesh for the density and further k-points of its own for the field's response): 91 s on 4 vCPUs (AMD EPYC).", "pydefect, finite-size charge corrections, 10 runs: 2 to 3 s each on 4 vCPUs, summing to 26 s.", "Its runs, timed or not, include those on the perfect crystal, and the semilocal search for the defect's structures."]}}